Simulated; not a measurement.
{"formula": "NiTe6O13", "space_group": "R-3", "property": "altermagnetism and spin splitting", "method": {"name": "r²SCAN+U (U = 2.4 eV on Ni)", "program": "dft", "known_error": "Its classing of a given order agreed with a second analysis for all 137 antiferromagnets in our tests, so it is as sure as the calculated order and structure."}, "notes": ["The values leave out spin–orbit coupling.", "The remaining notes are on the crystal's structure and ground state.", "In our tests on oxides of divalent Mn or Ni, the gap in r²SCAN with a U was mostly too narrow, by up to 1.8 eV.", "r²SCAN+U can choose the wrong magnetic order, or give one to a crystal that really has none."], "values": {"is_altermagnet": false, "largest_spin_moment_within_a_sphere_μB": 1.72}, "structure": {"cell": {"a": 10.181, "c": 19.047}, "sites": [["Ni", "6c", 0, 0, 0.243], ["Te", "18f", 0.0637, 0.2331, 0.9089], ["Te", "18f", 0.0829, 0.238, 0.4047], ["O", "6c", 0, 0, 0.4127], ["O", "18f", 0.0028, 0.2528, 0.5523], ["O", "18f", 0.0551, 0.1936, 0.8127], ["O", "18f", 0.0554, 0.1833, 0.0698], ["O", "18f", 0.0932, 0.8894, 0.3066]], "relaxed_in": "r²SCAN+U (U = 2.4 eV on Ni)", "starting_structure": "a measured one from the Crystallography Open Database"}, "ground_state": {"method": "r²SCAN+U", "program": "dft", "energy_above_hull_meV_per_atom": 7, "magnetic_order": "antiferromagnetic"}, "notes_on_the_results": {"notes": ["In the calculated order, spins are opposed in all of the Ni–Ni pairs at 6.56 Å and in all at 6.81 Å. The real crystal's pattern can be another.", "It isn't an altermagnet, since an inversion takes one spin's atoms to the other's, which makes the two spins' bands the same at every k-point. None of the orders that were searched is one."]}}